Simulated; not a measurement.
{"formula": "Ba2MgGe2O7", "space_group": "P-42_1m", "property": "band gap", "method": {"name": "HSE06, without phonons or spin–orbit coupling, but for the values that name the coupling", "program": "dft"}, "notes": ["HSE06's band edges were sought on its k-mesh, at points where the ground state's bands lie at or near their edges, and where its own levels pointed to a narrower gap. So a place that symmetry doesn't fix is usually taken from those bands, and is only rough.", "Coordinates of k are in the reciprocal axes of the conventional cell."], "structure": {"cell": {"a": 8.387, "c": 5.562}, "sites": [["Ba", "4e", 0.1651, 0.6651, 0.491], ["Mg", "2a", 0, 0, 0], ["Ge", "4e", 0.3589, 0.8589, 0.0421], ["O", "2c", 0, 0.5, 0.8393], ["O", "4e", 0.3612, 0.8612, 0.7315], ["O", "8f", 0.0793, 0.1829, 0.8142]], "relaxed_in": "r²SCAN", "starting_structure": "a calculated one from the Materials Project"}, "values": {"band_gap_eV": 5.52, "gap_type": "indirect", "valence_top_at": "near k = (0.33, 0.33, 0.5)", "conduction_bottom_at": "Γ", "least_direct_gap_eV": 5.65, "least_direct_gap_at": "Γ", "band_gap_with_spin_orbit_eV": 5.51}, "ground_state": {"method": "r²SCAN", "program": "dft", "energy_above_hull_meV_per_atom": 0, "band_gap_eV": 4.41, "magnetic_order": "none"}, "notes_on_the_results": {"notes": ["The gap with spin–orbit coupling is HSE06's, less the 0.01 eV that the coupling takes from the gap in r²SCAN on this structure."], "on_the_method": {"known_error": "In our tests on crystals other than halides to which it gave 4 to 6 eV, HSE06 missed 14 measured band gaps by 0.4 eV on average, nearly always too narrow, and 28 edges of absorption by as much, either way."}}, "run_times": {"this_property": ["HSE06 single point with band energies (24 atoms, 16 k-points, bands at 1 k-point): 55 s on 16 vCPUs (AMD EPYC).", "r²SCAN+SOC single point with band energies (24 atoms, 24 k-points, with a search for the band edges): 10 min on 16 vCPUs (AMD EPYC).", "Together these used 3.0 vCPU-hours.", "Of these, the runs added for a study of the band edges with spin–orbit coupling used 2.7 vCPU-hours."]}}